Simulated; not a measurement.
{"formula": "La2ZnPdO6", "space_group": "R-3", "property": "spin–orbit splittings at the band edges", "method": {"name": "r²SCAN with spin–orbit coupling", "program": "dft", "known_error": "In our tests on 11 semiconductors with no atom heavier than tellurium, r²SCAN's split-off energies were typically 5% under the measured ones (in Carrier and Wei, arXiv:cond-mat/0403409), while its gaps are usually too narrow, and its spin splittings have had only one test against measurement (Sakano et al., arXiv:1205.3005)."}, "notes": ["The bands, and so the gap, were made self-consistent with spin–orbit coupling, with no atom moved.", "The crystal has an inversion, which with time reversal keeps every level twofold, so no band's spins are split.", "Coordinates of k are in the reciprocal axes of the conventional cell.", "The remaining notes are on the crystal's structure and ground state.", "The gap of an oxide of Zn, Cd, In or tetravalent Sn in r²SCAN is often half the real one."], "values": {"r²SCAN_gap_without_the_coupling_eV": 1.8, "r²SCAN_gap_with_the_coupling_eV": 1.8, "valence_top_at": "zone-boundary point k = (0, 0.5, 1)", "conduction_bottom_at": "zone-boundary point k = (0, 0.5, 1)", "valence_spin_splitting_meV": 0, "valence_spin_splitting_coefficient_α_eV_Å": 0, "conduction_spin_splitting_meV": 0, "conduction_spin_splitting_coefficient_α_eV_Å": 0}, "structure": {"cell": {"a": 5.671, "c": 13.312}, "sites": [["La", "6c", 0, 0, 0.2508], ["Zn", "3a", 0, 0, 0], ["Pd", "3b", 0, 0, 0.5], ["O", "18f", 0.006, 0.4252, 0.2501]], "relaxed_in": "r²SCAN", "starting_structure": "a calculated one from the Alexandria database"}, "ground_state": {"method": "r²SCAN", "program": "dft", "energy_above_hull_meV_per_atom": 9, "magnetic_order": "none"}, "notes_on_the_results": {"notes": ["Without the coupling, neither edge is a threefold level that lies clear of the other bands, so no split-off energy is given.", "The remaining notes are on the crystal's structure and ground state.", "The crystal lies 9 meV per atom above another structure of this formula, one from Alexandria in space group P2_1/c."]}, "run_times": {"this_property": ["r²SCAN+SOC single point with band energies (10 atoms, 4×4×4 k-mesh, with a search for the band edges over many further k-points): 7 s on 16 vCPUs (AMD EPYC)."]}}